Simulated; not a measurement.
{"formula": "Ba2Pd3", "space_group": "Cmce", "property": "relaxed structure and formation energy", "method": {"name": "r²SCAN", "program": "dft", "known_error": "On alloys and other crystals with few anions or none in our tests, it missed measured formation enthalpies by 0.05 eV per atom and volumes by 1.5% on average. Its competing phases and elements may have used any of our builds. Put on one zero, their energies agreed within 0.13 meV per atom in nine of ten, but about one magnetic run in fifty ended in another state."}, "notes": ["A learned potential took the relaxation's first steps, and DFT finished it. No distortion of lower symmetry was looked for, except any that an order of spins or orbitals brings, so the crystal may be unstable against one.", "The hull is built from a list of measured and predicted phases of these elements, in the same method. Most of those were relaxed by a learned potential and then loosely by DFT, which in a few left the potential's cell as it was.", "In our tests the cohesive energies of 22 transition metals missed by 0.4 eV per atom on average, and a compound carries its elements' errors in proportion.", "The states at the Fermi level are averaged over about 0.1 eV.", "A label such as Pd1 counts that element's sites, in the structure's order.", "The formation energy is relative to bcc Ba and fcc Pd (ferromagnetic in r²SCAN, unlike the real metal; the moments lower that metal by about 10 meV per Pd atom).", "Our list of phases has no other structure of this formula, so none was compared."], "structure": {"cell": {"a": 5.621, "b": 10.599, "c": 8.548}, "sites": [["Ba", "8f", 0, 0.1521, 0.4076], ["Pd", "4a", 0, 0, 0], ["Pd", "8e", 0.25, 0.4062, 0.25]], "relaxed_in": "r²SCAN", "before_relaxation": {"source": "a calculated one from the Open Quantum Materials Database", "space_group": "Cmce", "cell": {"a": 5.677, "b": 10.718, "c": 8.587}, "sites": [["Ba", "8f", 0, 0.1524, 0.4065], ["Pd", "4a", 0, 0, 0], ["Pd", "8e", 0.25, 0.4052, 0.25]]}}, "values": {"formation_energy_eV_per_atom": -0.626, "energy_above_hull_meV_per_atom": 0, "cohesive_energy_eV_per_atom": 3.9, "band_gap_eV": 0.0, "states_at_fermi_level_per_eV_per_atom": 0.22, "unenhanced_sommerfeld_coefficient_mJ_per_K2_per_mol_of_atoms": 0.52, "density_g_per_cm3": 7.75, "volume_Å3_per_atom": 25.46, "magnetic_order": "none", "dimensions_of_bonding": 3, "is_polar": false, "nearest_neighbours_Å": {"Pd–Pd": 2.74, "Ba–Pd": 3.25}, "neighbours": {"Ba": "10 Pd (8 at 3.25 to 3.34 and 2 at 3.77 to 3.84 Å) and 5 Ba (1 at 3.59, 2 at 3.83 and 2 at 3.89 Å)", "Pd1": "4 Pd at 2.74 Å and 8 Ba (4 at 3.34, 2 at 3.77 and 2 at 3.84 Å) [icosahedron]", "Pd2": "4 Pd (2 at 2.74 and 2 at 2.81 Å) and 6 Ba (2 at 3.25, 2 at 3.30 and 2 at 3.32 Å)"}, "lowest_mixture_of_other_formulas": [{"formula": "BaPd2", "space_group": "Fd-3m", "share_of_atoms": 0.6, "formation_energy_eV_per_atom": -0.648, "structure_is_from": "the Materials Project"}, {"formula": "BaPd", "space_group": "P6_3/mmc", "share_of_atoms": 0.4, "formation_energy_eV_per_atom": -0.589, "structure_is_from": "the Materials Project"}], "energy_above_that_mixture_meV_per_atom": -2}, "notes_on_the_results": {"notes": ["The relaxed crystal is itself among the listed phases, one from OQMD.", "No lower state came from starting with parallel spins.", "It has no gap, as the valence and conduction bands overlap, by at least 0.66 eV."]}, "run_times": {"relaxation_and_ground_state": ["The learned potential PET-MAD, first guess at the structure, which DFT may not use (10 atoms): 13 s on 4 vCPUs (AMD EPYC).", "r²SCAN single point, 5 runs (10 atoms): from 11 s (128 k-points, light settings) to 25 s (400 k-points) on 4 vCPUs (AMD EPYC), summing to 85 s.", "r²SCAN relaxation (10 atoms, 180 k-points, 5 steps): 14 s on 16 vCPUs (AMD EPYC).", "r²SCAN single point with band energies, 2 runs (10 atoms, 180 k-points): 16 s (bands at 148 k-points) and 23 s (bands at 515 k-points) on 16 vCPUs (AMD EPYC).", "r²SCAN single point with band energies, 2 runs (10 atoms, 180 k-points): 15 s (bands at 15 k-points) and 20 s (bands at 20 k-points) on 4 vCPUs (AMD EPYC).", "Together these used 23 vCPU-minutes."]}}